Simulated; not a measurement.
{"formula": "RbPbCrCl6", "space_group": "P312", "property": "magnetic ground state among collinear orders", "method": {"name": "r²SCAN+U+rVV10 (U = 1 eV on Cr)", "program": "dft", "known_error": "On oxides and halides with a U in our tests, it told rightly whether a magnet has a net moment or is an antiferromagnet in 158 of 184, missed measured ordered moments by 0.3 μB on average, and gave an order to 10 of 11 that really have none. Its competing phases and elements may have used any of our builds. Put on one zero, their energies agreed within 0.13 meV per atom in nine of ten, but about one magnetic run in fifty ended in another state."}, "notes": ["The moments are spins alone, and a site's is that within a sphere whose radius is about 0.4 of its atom's shortest bond.", "The values with spin–orbit coupling rest on a further run, with no atom moved and the spins started along c. All the others leave it out.", "In our tests on five chlorides and bromides, the gap in r²SCAN with a U was up to 1.5 eV too narrow."], "caution": "Some of these results are doubtful; see the notes after them.", "structure": {"cell": {"a": 6.954, "c": 6.675}, "sites": [["Rb", "1a", 0, 0, 0], ["Pb", "1d", "1/3", "2/3", 0.5], ["Cr", "1f", "2/3", "1/3", 0.5], ["Cl", "6l", 0.3952, 0.0551, 0.7093]], "relaxed_in": "r²SCAN+U+rVV10 (U = 1 eV on Cr)", "starting_structure": "a calculated one from the Alexandria database"}, "values": {"magnetic_order": "antiferromagnetic", "kind_of_order_is_decided_in_this_method": true, "net_moment_μB_per_formula_unit": 0.0, "site_moments_μB": {"Cr": [2.74, -2.74]}, "with_spin_orbit": {"sizes_of_spin_moments_μB": {"Cr": 2.74}}, "without_it_on_the_same_k_points": {"sizes_of_spin_moments_μB": {"Cr": 2.74}}, "list_of_orders": [{"order": "the ground state's order (spins opposed in all of the Cr–Cr pairs at 6.68 Å and 2/3 at 6.95 Å)", "energy_meV_per_magnetic_atom": -1.0}, {"order": "spins opposed in none of the Cr–Cr pairs at 6.68 Å and 2/3 at 6.95 Å", "energy_meV_per_magnetic_atom": -0.8}, {"order": "spins opposed in all of the Cr–Cr pairs at 6.68 Å and none at 6.95 Å", "energy_meV_per_magnetic_atom": -0.1}, {"order": "parallel spins", "energy_meV_per_magnetic_atom": 0}]}, "ground_state": {"method": "r²SCAN+U+rVV10", "program": "dft", "energy_above_hull_meV_per_atom": 75}, "notes_on_the_results": {"notes": ["By their coarse meshes of k-points, the list's energies can be several meV off.", "Spins are opposed in all of the Cr–Cr pairs at 6.68 Å and in 2/3 at 6.95 Å. The spins form alternating (101) layers, 4.5 Å apart. With its spins parallel, the net moment is 3.00 μB per formula unit, which counts the spin outside the spheres too.", "This is the lowest state found from five collinear starts. The list's distances and energies, per Cr, are from rougher runs with fewer k-points, on the structure relaxed from parallel spins. With the full k-points, and relaxed only where that promised a gain, this state lies 1.0 meV per Cr below parallel spins. Relaxing this order promised next to no gain, so its structure is the one to which the parallel start relaxed. The list leaves out the state without moments, which lies at +3234."]}}